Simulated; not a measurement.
{"material": "amorphous HfAl₂O₅", "defect": "electrons trapped by the film itself, singly and as a closed-shell pair", "method": "These results are calculated by density functional theory, in the hybrid HSE06 unless a key names another functional. The film is modelled by 6 periodic cells, with no surface, which were chosen from 8 for a low energy and a wide gap. First the learned potential PET-MAD-S 1.6 quenched them from the melt at about 70 K/ps, with springs to keep hot anions from pairing. r²SCAN then aged each by keeping whichever of over 100 local disturbances lowered it, and r²SCAN+rVV10 relaxed it to zero stress. Plain r²SCAN then relaxed its atoms once more. Each site is one cell, with the deepest trap that was found in it at each charge. A pair can lie elsewhere than a single carrier, or switch several bonds, so U needn't be one trap's. Our plane-wave PAW DFT code relaxed each charge at fixed volume and spin, first in r²SCAN (500 eV) from distorted starts and from the neighbouring charges' structures, and then in HSE06 (450 eV) from the best of those, at the k-point (¼, ¼, ¼), with Γ too for the band edges. Spin–orbit coupling and zero-point motion are left out. Charged cells have Kumagai and Oba's correction, and vertical levels that of Gake et al., both in our own code, with the film's dielectric constants from perturbation theory in r²SCAN, at Γ in one to three of its cells.", "known_error": "In our tests, mostly on vacancies, H and main-group guests in oxides and nitrides, a site's thermodynamic level in HSE06 moved by 0.05 eV in VASP at the same structures (root mean square), by 0.2 in a cell four times as large, and by 0.2 with 60% more starts, which moved a mean of six sites by 0.1. Most hardly moved, and a few by 1 eV or more. Those starts moved HSE06's vertical levels by 0.4 eV, and formation energies in both HSE06 and r²SCAN by 0.2, apart from two sites in Si₃N₄. Where we compared them, HSE06's gaps of such cells lay from about 1.5 eV under measured ones (SiO₂ and AlN) to about 1 over (Nb₂O₅), so whether a level near an edge is in a real film's gap isn't settled.", "check_against_measurements": "In HSE06, eleven vertical levels in amorphous oxides were 0.9 eV from measured absorption, photoemission and detrapping energies (root mean square), which misses our bar of 0.6, though an absorption also has the attraction that these leave out. The error in a change was 1.2 eV, against 2.1 for predicting none. HSE06's thermodynamic levels in two silicate glasses failed against redox potentials in melts: under 80% of pairs were in order, and changes were worse than predicting none. A melt compensates each charge and these cells don't, and the errors follow the defect's charge, by about 1 eV for each unit.", "definitions": "A level is the Fermi level at which two relaxed charges are equal in energy, whatever barrier lies between them. A vertical level keeps the atoms of its first charge, and has no attraction between electron and hole. Each method's edges are its own highest filled and lowest empty levels of the same cell with nothing added. They can be tail states, and they and the film's own traps can lie on the miscoordinated atoms that a fast quench leaves. U is the level at which a charge gains an electron less that at which it loses one. A carrier counts as spread if under about half of it lies in a sphere of 15 atoms' volume. So small a cell can't hold a shallow, hydrogen-like state. A state with no unpaired electron is spin-restricted. Each method has its own state of each charge, which is the lowest that it found, except that one with a spread carrier has to be 0.7 eV lower to count. Charges that weren't tried can be lower, as the film itself can trap further carriers. A bond is any contact within 0.45 Å of the covalent radii's sum that no third atom bridges at over 80°. An atom's spin or share is that in its Voronoi cell.", "charges_tried": ["0", "−1", "−2"], "site": "1 of 6", "the_host_cells_atoms_by_number_of_bonds_in_r2scan": {"Al": {"4": 7, "5": 19, "6": 2}, "Hf": {"5": 1, "6": 4, "7": 8, "8": 1}, "O": {"2": 2, "3": 48, "4": 20}}, "structure_before_relaxing_made_from_the_r2scan_host": {"lattice_angstrom": [[10.701, 0.429, -0.087], [0.432, 10.55, 0.058], [-0.091, 0.06, 11.03]], "positions_angstrom": {"Al1": [8.18, 1.33, 3.96], "Al2": [1.84, 8.14, 5.42], "Al3": [6.03, 7.65, 1.26], "Al4": [7.5, 6.1, 3.25], "Al5": [4.05, 1.26, 1.24], "Al6": [1.04, 1.0, 4.58], "Al7": [5.02, 3.07, 10.17], "Al8": [5.67, 1.06, 7.17], "Al9": [3.54, 5.79, 11.49], "Al10": [9.41, 4.62, 0.32], "Al11": [4.93, 4.91, 3.36], "Al12": [7.87, 7.43, 9.69], "Al13": [9.04, 1.75, 6.68], "Al14": [6.92, 3.25, 7.72], "Al15": [5.75, 8.58, 8.24], "Al16": [3.57, 0.97, 8.9], "Al17": [7.53, 7.32, 6.59], "Al18": [1.52, 2.68, 6.97], "Al19": [4.56, 9.72, 5.93], "Al20": [3.55, 9.8, 3.42], "Al21": [8.38, 9.15, 2.15], "Al22": [6.75, 5.09, 10.49], "Al23": [5.56, 7.41, 4.66], "Al24": [1.27, 4.99, 5.55], "Al25": [7.17, 3.0, 2.05], "Al26": [10.53, 2.21, 2.16], "Al27": [9.54, 9.46, 4.95], "Al28": [5.02, 1.67, 4.08], "Hf29": [1.59, 10.29, 7.63], "Hf30": [3.28, 8.94, -0.15], "Hf31": [6.68, 10.73, 10.71], "Hf32": [8.6, 4.65, 5.59], "Hf33": [10.26, 10.85, 10.45], "Hf34": [10.01, 4.77, 8.39], "Hf35": [0.98, 8.99, 2.26], "Hf36": [10.34, 6.63, 2.71], "Hf37": [1.98, 3.88, 2.41], "Hf38": [4.54, 4.37, 6.23], "Hf39": [2.85, 7.07, 8.22], "Hf40": [10.35, 7.93, 7.48], "Hf41": [1.39, 2.87, 10.62], "Hf42": [0.49, 6.99, 10.68], "O43": [7.77, 4.12, 0.75], "O44": [2.21, -0.12, 9.38], "O45": [5.91, 6.91, 2.87], "O46": [2.28, 8.47, 3.8], "O47": [3.92, 5.57, 7.66], "O48": [8.78, 2.19, 2.43], "O49": [4.36, 7.45, 0.81], "O50": [1.09, 3.23, 8.57], "O51": [11.25, 6.41, 8.71], "O52": [6.91, 9.18, 9.52], "O53": [6.84, 9.27, 1.28], "O54": [7.34, 1.5, 7.35], "O55": [7.25, 6.62, 4.98], "O56": [9.96, 6.26, 0.68], "O57": [0.4, 1.39, 6.24], "O58": [4.9, 4.82, 10.82], "O59": [1.22, 8.4, 8.51], "O60": [2.63, 2.28, 1.32], "O61": [0.47, 9.01, 6.15], "O62": [5.11, 2.75, 7.21], "O63": [5.61, 2.14, 0.77], "O64": [2.95, 10.68, 4.95], "O65": [8.56, 2.8, 5.08], "O66": [6.7, 4.52, 6.45], "O67": [4.15, 0.7, 2.89], "O68": [4.6, 5.9, 4.83], "O69": [1.1, 2.42, 3.57], "O70": [1.18, 7.02, 1.69], "O71": [2.02, 4.62, 0.33], "O72": [8.42, 10.05, 3.61], "O73": [3.07, 8.68, 6.64], "O74": [6.48, 3.74, 9.33], "O75": [4.26, 8.16, 9.1], "O76": [5.04, 10.22, 7.71], "O77": [9.79, 9.53, 1.17], "O78": [8.03, 0.95, 10.65], "O79": [5.19, 0.65, 5.5], "O80": [3.66, 5.06, 2.17], "O81": [6.91, 6.78, 0.01], "O82": [4.58, 10.53, 11.15], "O83": [8.78, 3.42, 7.53], "O84": [1.17, 5.21, 3.82], "O85": [10.11, 3.74, 10.13], "O86": [3.32, 2.5, 9.88], "O87": [9.06, 6.25, 7.04], "O88": [5.36, 1.34, 9.22], "O89": [10.69, 4.52, 6.23], "O90": [0.11, 0.19, 3.27], "O91": [10.96, 1.52, 0.46], "O92": [6.58, 1.87, 3.36], "O93": [1.4, 6.61, 6.29], "O94": [8.47, 5.59, 9.7], "O95": [8.94, 0.54, 5.42], "O96": [8.76, 8.59, 6.32], "O97": [2.52, 6.86, 10.29], "O98": [2.85, 9.69, 1.76], "O99": [2.57, 1.3, 7.43], "O100": [10.47, 8.35, 3.78], "O101": [6.9, 7.16, 8.23], "O102": [4.43, 3.36, 4.22], "O103": [6.62, 4.52, 2.99], "O104": [9.51, 8.24, 9.44], "O105": [2.5, 3.84, 6.05], "O106": [8.4, 7.4, 2.43], "O107": [5.84, 8.25, 6.37], "O108": [10.1, 0.73, 8.36], "O109": [1.08, 8.97, 11.05], "O110": [10.76, 3.94, 1.51], "O111": [9.09, 5.32, 3.73], "O112": [4.79, 8.92, 4.29]}}, "gap_in_hse06_ev": 5.98, "gap_in_r2scan_ev": 4.72, "levels": [{"charges": "0/−1", "above_valence_edge_in_hse06_ev": 5.24, "below_conduction_edge_in_hse06_ev": 0.74, "above_valence_edge_in_r2scan_ev": 4.3}, {"charges": "−1/−2", "above_valence_edge_in_hse06_ev": 5.72, "below_conduction_edge_in_hse06_ev": 0.26, "above_valence_edge_in_r2scan_ev": 4.92}, {"charges": "0/−2", "above_valence_edge_in_hse06_ev": 5.48, "below_conduction_edge_in_hse06_ev": 0.5, "above_valence_edge_in_r2scan_ev": 4.61}], "vertical_levels": [{"from_charge": "−1", "to_charge": "0", "above_valence_edge_in_hse06_ev": 3.81, "below_conduction_edge_in_hse06_ev": 2.17}, {"from_charge": "−2", "to_charge": "−1", "above_valence_edge_in_hse06_ev": 3.77, "below_conduction_edge_in_hse06_ev": 2.21}], "u_by_charge_in_hse06_ev": {"−1": 0.48}, "states_in_hse06": [{"charge": "0", "unpaired_electrons": 0, "lowest_of_the_charges_tried_at_fermi_levels": "below 5.24 eV", "unpaired_electrons_tried_in_either_method": [0], "starts": {"HSE06": 1, "r²SCAN": 2}, "largest_force_ev_per_angstrom": 0.042}, {"charge": "−1", "unpaired_electrons": 1, "carriers": "bound", "lowest_of_the_charges_tried_at_fermi_levels": "above 5.24 eV and below 5.72 eV", "correction_included_in_hse06_ev": 0.13, "atoms_with_most_spin": [{"atom": "Hf37", "spin": 0.44, "bonds": "O at 2.08, O at 2.09, O at 2.11, O at 2.16, O at 2.17, O at 2.29 Å"}, {"atom": "Hf36", "spin": 0.25, "bonds": "O at 2.06, O at 2.09, O at 2.10, O at 2.10, O at 2.12, O at 2.15 Å"}], "other_minima": [{"uncorrected_energy_over_this_in_hse06_ev": 0.44, "unpaired_electrons": 1}, {"uncorrected_energy_over_this_in_hse06_ev": 0.5, "unpaired_electrons": 1}, {"uncorrected_energy_over_this_in_hse06_ev": 1.09, "unpaired_electrons": 1}], "unpaired_electrons_tried_in_either_method": [1], "starts": {"HSE06": 6, "r²SCAN": 12}, "largest_force_ev_per_angstrom": 0.009, "relaxed_positions_of_atoms_that_moved_over_0.15_angstrom": {"Hf37": [1.84, 4.01, 2.45], "O84": [1.25, 5.3, 3.97], "O110": [10.74, 3.79, 1.36]}}, {"charge": "−2", "unpaired_electrons": 0, "carriers": "bound", "lowest_of_the_charges_tried_at_fermi_levels": "above 5.72 eV", "correction_included_in_hse06_ev": 0.5, "trapped_pairs": [{"what": "a pair of electrons", "mainly_on": [{"atom": "Hf40", "share": 0.24, "bonds": "O at 2.04, O at 2.12, O at 2.16, O at 2.18, O at 2.21, O at 2.28 Å"}, {"atom": "Al24", "share": 0.17, "bonds": "O at 1.77, O at 1.80, O at 1.84, O at 1.85 Å"}]}], "unpaired_electrons_tried_in_either_method": [0], "starts": {"HSE06": 1, "r²SCAN": 18}, "largest_force_ev_per_angstrom": 0.025, "relaxed_positions_of_atoms_that_moved_over_0.15_angstrom": {"Al2": [2.02, 8.16, 5.4], "Al24": [1.14, 5.09, 5.55], "Al25": [7.31, 3.12, 2.21], "Hf33": [10.18, 10.65, 10.39], "Hf36": [10.36, 6.68, 2.95], "Hf40": [10.5, 7.61, 7.03], "O56": [10.02, 6.14, 0.86], "O59": [1.18, 8.33, 8.37], "O61": [0.55, 8.94, 6.01], "O63": [5.53, 2.05, 0.67], "O77": [9.79, 9.69, 1.25], "O87": [8.96, 6.16, 7.13], "O89": [10.72, 4.41, 6.34], "O91": [10.94, 1.38, 0.41], "O93": [1.85, 6.61, 6.32], "O100": [10.43, 8.56, 3.63], "O104": [9.48, 8.35, 9.9], "O110": [10.83, 3.78, 1.44], "O111": [9.0, 5.19, 3.55]}}]}